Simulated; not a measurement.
{"pair": "Na–Xe", "atomic_numbers": [11, 54], "series": ["Short-range repulsion between Na and another atom", "Short-range repulsion between Xe and another atom"], "about": "The energy of two neutral atoms as they're pushed together, over that of the separate atoms in the same method. It sets how an ion scatters and slows in plasma etching, sputtering and implantation. Each value is that of the lowest electronic state found with the nuclei at rest. A real collision can be too fast to stay in that state, and can eject electrons, and in a solid the neighbours change the last few eV.", "method": "All-electron calculations in PySCF, spin-unrestricted, with scalar relativity (spin-free X2C), Gaussian nuclei, density fitting and no spin–orbit coupling. The basis is Dyall's uncontracted all-electron triple-zeta one, to which we added even-tempered diffuse functions, and d and f functions in its gaps. It has no counterpoise correction. Of the functionals, r²SCAN is the main one, and only ωB97M-V has a term for dispersion.", "search": "At each distance r²SCAN searched the spins and the numbers of filled σ, π, δ and φ orbitals, in the like double-zeta basis, with real orbitals and the symmetry C2v. It moved one electron at a time, tried the neighbouring distances' configurations and orbitals, and tried opposite spins on the two atoms. The other methods ranked up to twelve of its configurations within 2 eV of its lowest, in that basis. Its own lowest few and each of theirs were then run in the triple-zeta basis, where each method gives its lowest. They all start from r²SCAN's orbitals, so they can miss a state that it puts higher or lacks, as where Hartree–Fock would part the two spins further, or slide into another of the same symmetry. No solution's stability was tested, so one may be a saddle point, and too high. For each free atom, up to eight within 2 eV were run in every method. A d-block atom was also run from every high-spin filling of its s and d orbitals, and of their hybrids. Under about 100 eV, Hartree–Fock then made a like search of its own for the pair, and gives the lower of its two results. MP2 and CCSD(T) weren't run on that search's states.", "correlated_methods": "CCSD(T) is unrestricted MP2 in the triple-zeta basis, plus the difference between CCSD(T) and MP2 in the double-zeta one, without its highest empty orbitals. For the pair it's the lowest over the configurations that are lowest in r²SCAN, ωB97M-V or MP2. A run with an amplitude over 0.6 has broken down, and isn't counted, for the pair or for an atom. CCSD(T) also needs the same Hartree–Fock determinant in both bases. So under 100 eV it isn't given where a jump in the difference between their MP2 correlation energies suggests otherwise, as at about 0.2% of points. MP2 and CCSD(T) correlate the outer 35 of the 65 electrons, and are given only at distances where a gap still lies between those and the rest. In MP2 tests of four heavy pairs that freeze shallow shells, that raised the repulsion by up to 4% at 20 to 110 eV, and by up to 16% at a few eV.", "formulas": "ZBL, Kr–C and Molière aren't calculations of this pair. They're the general screened Coulomb formulas that simulators of sputtering and implantation use, with the last two on Firsov's screening length, as in SDTrimSP's manual (Mutzke et al., report IPP 2019-02).", "numerical_checks": "A sample of 89 pairs was searched again, about twice as widely. Atoms with open d shells are the hardest to search, and there is one such atom in 39 of those pairs, and two in 14. Of the sample's 1845 distances, the second search was over 0.05 eV lower at 5 (at worst by 0.08 eV, for Mg–La at 2.2 Å, or 4% of its energy of 2.11 eV), and the first at 4 (at worst by 0.12 eV, for Br–Zr at 2 Å, or 7.1% of its energy of -1.67 eV). At 24 test geometries of 12 pairs, a much finer grid, exact integrals on the same density, and dropping fewer nearly dependent functions each moved r²SCAN's repulsion by at most 0.004 eV, and at most 0.7%.", "lab_check": "This sort of pair hasn't been checked against measurements, which we have only for pairs of noble gases. Pairs of noble gases missed our check against 26 curves of 14 pairs, which were fitted to the scattering of fast beams between 1954 and 1974, and mostly come from one review (Leonas, Sov. Phys. Usp. 15, 266 (1973)). At the middles of those curves, from 0.4 to 78 eV, r²SCAN's closest approach is off by a mean 5.4% (the mark was 5%, the signed mean is +3.7% and the worst 13%), CCSD(T)'s by 5.4% and the ZBL formula's by 9.7%. In its changes between pairs, of a mean 0.61 Å, r²SCAN is off by 21% (the mark was a third), with the right sign in 219 of the 222 over 0.1 Å.", "doubts": ["Some of these results are doubtful; see the notes after them."], "free_atoms_in_r²SCAN": {"Na": {"spin": 1, "highest_filled_level_eV": -3.11}, "Xe": {"spin": 0, "highest_filled_level_eV": -8.59}}, "energies_eV": [{"distance_Å": 0.2, "r²SCAN": 10457.8, "LDA": 10438.7, "PBE0": 10454.5, "ωB97M-V": 10458.7, "Hartree–Fock": 10472.6, "MP2": 10464.0, "CCSD(T)": 10465.3, "ZBL": 10604.2, "Kr–C": 10295.6, "Molière": 10013.9}, {"distance_Å": 0.25, "r²SCAN": 6451.8, "LDA": 6434.9, "PBE0": 6449.5, "ωB97M-V": 6452.9, "Hartree–Fock": 6466.3, "MP2": 6456.3, "CCSD(T)": 6458.1, "ZBL": 6539.5, "Kr–C": 6389.1, "Molière": 6358.8}, {"distance_Å": 0.3, "r²SCAN": 4294.5, "LDA": 4279.9, "PBE0": 4292.8, "ωB97M-V": 4295.9, "Hartree–Fock": 4308.0, "MP2": 4298.8, "CCSD(T)": 4300.1, "ZBL": 4268.5, "Kr–C": 4196.2, "Molière": 4313.1}, {"distance_Å": 0.35, "r²SCAN": 2996.3, "LDA": 2983.2, "PBE0": 2995.0, "ωB97M-V": 2998.0, "Hartree–Fock": 3009.2, "MP2": 3000.9, "CCSD(T)": 3002.1, "ZBL": 2906.1, "Kr–C": 2869.1, "Molière": 3062.2}, {"distance_Å": 0.4, "r²SCAN": 2127.8, "LDA": 2116.9, "PBE0": 2126.5, "ωB97M-V": 2129.4, "Hartree–Fock": 2138.4, "MP2": 2131.8, "CCSD(T)": 2132.3, "ZBL": 2044.8, "Kr–C": 2022.6, "Molière": 2245.7}, {"distance_Å": 0.45, "r²SCAN": 1540.5, "LDA": 1531.0, "PBE0": 1539.4, "ωB97M-V": 1541.9, "Hartree–Fock": 1549.7, "MP2": 1544.1, "CCSD(T)": 1544.3, "ZBL": 1477.5, "Kr–C": 1461.2, "Molière": 1686.1}, {"distance_Å": 0.5, "r²SCAN": 1143.2, "LDA": 1135.3, "PBE0": 1142.5, "ωB97M-V": 1144.6, "Hartree–Fock": 1151.7, "MP2": 1146.5, "CCSD(T)": 1146.6, "ZBL": 1091.1, "Kr–C": 1077.3, "Molière": 1288.2}, {"distance_Å": 0.6, "r²SCAN": 675.9, "LDA": 668.6, "PBE0": 675.0, "ωB97M-V": 676.4, "Hartree–Fock": 683.1, "MP2": 677.4, "CCSD(T)": 677.8, "ZBL": 626.4, "Kr–C": 614.9, "Molière": 780.1}, {"distance_Å": 0.7, "r²SCAN": 422.8, "LDA": 417.2, "PBE0": 422.3, "ωB97M-V": 423.4, "Hartree–Fock": 429.8, "MP2": 424.1, "CCSD(T)": 424.6, "ZBL": 378.8, "Kr–C": 369.5, "Molière": 488.6}, {"distance_Å": 0.8, "r²SCAN": 263.7, "LDA": 259.4, "PBE0": 263.3, "ωB97M-V": 264.2, "Hartree–Fock": 268.7, "MP2": 264.3, "CCSD(T)": 264.7, "ZBL": 238.1, "Kr–C": 230.8, "Molière": 313.0}, {"distance_Å": 0.9, "r²SCAN": 166.0, "LDA": 162.9, "PBE0": 165.7, "ωB97M-V": 166.4, "Hartree–Fock": 169.2, "MP2": 166.2, "CCSD(T)": 166.4, "ZBL": 154.2, "Kr–C": 148.5, "Molière": 203.9}, {"distance_Å": 1.0, "r²SCAN": 107.8, "LDA": 105.4, "PBE0": 107.6, "ωB97M-V": 108.1, "Hartree–Fock": 110.1, "MP2": 107.9, "CCSD(T)": 108.0, "ZBL": 102.3, "Kr–C": 97.75, "Molière": 134.5}, {"distance_Å": 1.1, "r²SCAN": 72.84, "LDA": 70.92, "PBE0": 72.71, "ωB97M-V": 73.09, "Hartree–Fock": 74.58, "MP2": 72.83, "CCSD(T)": 72.87, "ZBL": 69.3, "Kr–C": 65.48, "Molière": 89.68}, {"distance_Å": 1.2, "r²SCAN": 51.1, "LDA": 49.49, "PBE0": 51.0, "ωB97M-V": 51.29, "Hartree–Fock": 52.56, "MP2": 51.08, "CCSD(T)": 51.1, "ZBL": 47.78, "Kr–C": 44.46, "Molière": 60.27}, {"distance_Å": 1.3, "r²SCAN": 36.93, "LDA": 35.53, "PBE0": 36.84, "ωB97M-V": 37.06, "Hartree–Fock": 38.2, "MP2": 36.9, "CCSD(T)": 36.91, "ZBL": 33.48, "Kr–C": 30.52, "Molière": 40.8}, {"distance_Å": 1.4, "r²SCAN": 27.15, "LDA": 25.91, "PBE0": 27.06, "ωB97M-V": 27.24, "Hartree–Fock": 28.29, "MP2": 27.1, "CCSD(T)": 27.13, "ZBL": 23.81, "Kr–C": 21.13, "Molière": 27.78}, {"distance_Å": 1.5, "r²SCAN": 20.07, "LDA": 18.96, "PBE0": 19.97, "ωB97M-V": 20.12, "Hartree–Fock": 21.07, "MP2": 19.98, "CCSD(T)": 20.03, "ZBL": 17.16, "Kr–C": 14.73, "Molière": 19.01}, {"distance_Å": 1.6, "r²SCAN": 14.8, "LDA": 13.82, "PBE0": 14.71, "ωB97M-V": 14.83, "Hartree–Fock": 15.67, "MP2": 14.68, "CCSD(T)": 14.74, "ZBL": 12.53, "Kr–C": 10.33, "Molière": 13.07}, {"distance_Å": 1.8, "r²SCAN": 7.924, "LDA": 7.187, "PBE0": 7.851, "ωB97M-V": 7.943, "Hartree–Fock": 8.543, "MP2": 7.795, "CCSD(T)": 7.848, "ZBL": 6.902, "Kr–C": 5.149, "Molière": 6.246}, {"distance_Å": 2.0, "r²SCAN": 4.168, "LDA": 3.647, "PBE0": 4.135, "ωB97M-V": 4.206, "Hartree–Fock": 4.616, "MP2": 4.08, "CCSD(T)": 4.116, "ZBL": 3.954, "Kr–C": 2.604, "Molière": 3.022}, {"distance_Å": 2.2, "r²SCAN": 2.184, "LDA": 1.82, "PBE0": 2.179, "ωB97M-V": 2.239, "Hartree–Fock": 2.518, "MP2": 2.138, "CCSD(T)": 2.158, "ZBL": 2.338, "Kr–C": 1.331, "Molière": 1.477}, {"distance_Å": 2.4, "r²SCAN": 1.156, "LDA": 0.895, "PBE0": 1.165, "ωB97M-V": 1.22, "Hartree–Fock": 1.416, "MP2": 1.141, "CCSD(T)": 1.149, "ZBL": 1.418, "Kr–C": 0.686, "Molière": 0.728}, {"distance_Å": 2.6, "r²SCAN": 0.627, "LDA": 0.432, "PBE0": 0.642, "ωB97M-V": 0.691, "Hartree–Fock": 0.839, "MP2": 0.632, "CCSD(T)": 0.632, "ZBL": 0.878, "Kr–C": 0.356, "Molière": 0.361}, {"distance_Å": 2.8, "r²SCAN": 0.352, "LDA": 0.198, "PBE0": 0.367, "ωB97M-V": 0.411, "Hartree–Fock": 0.531, "MP2": 0.368, "CCSD(T)": 0.364, "ZBL": 0.552, "Kr–C": 0.186, "Molière": 0.18}, {"distance_Å": 3.0, "r²SCAN": 0.205, "LDA": 0.078, "PBE0": 0.218, "ωB97M-V": 0.258, "Hartree–Fock": 0.36, "MP2": 0.226, "CCSD(T)": 0.221, "ZBL": 0.352, "Kr–C": 0.098, "Molière": 0.091}, {"distance_Å": 3.25, "r²SCAN": 0.109, "LDA": 0.005, "PBE0": 0.119, "ωB97M-V": 0.153, "Hartree–Fock": 0.239, "MP2": 0.13, "CCSD(T)": 0.124, "ZBL": 0.203, "Kr–C": 0.044, "Molière": 0.038}, {"distance_Å": 3.5, "r²SCAN": 0.058, "LDA": -0.028, "PBE0": 0.065, "ωB97M-V": 0.096, "Hartree–Fock": 0.166, "MP2": 0.076, "CCSD(T)": 0.071, "ZBL": 0.118, "Kr–C": 0.02, "Molière": 0.016}, {"distance_Å": 3.75, "r²SCAN": 0.028, "LDA": -0.042, "PBE0": 0.035, "ωB97M-V": 0.063, "Hartree–Fock": 0.117, "MP2": 0.042, "CCSD(T)": 0.039, "ZBL": 0.069, "Kr–C": 0.009, "Molière": 0.007}], "closest_approach": {"about": "The turning point of a head-on collision with that energy in the centre-of-mass frame, by interpolating each method's energies.", "values": [{"energy_eV": 1, "distance_Å": {"r²SCAN": 2.447, "LDA": 2.369, "PBE0": 2.45, "ωB97M-V": 2.468, "Hartree–Fock": 2.53, "MP2": 2.444, "CCSD(T)": 2.446, "ZBL": 2.545, "Kr–C": 2.286, "Molière": 2.31}, "formulas'_errors_in_%_of_r²SCAN's_distance": {"ZBL": 4.0, "Kr–C": -6.6, "Molière": -5.6}, "of_the_methods_but_Hartree–Fock": {"spread_in_%_of_r²SCAN's_distance": 4.1, "against_ZBL": "all stop the atoms closer together"}}, {"energy_eV": 3, "distance_Å": {"r²SCAN": 2.102, "LDA": 2.057, "PBE0": 2.1, "ωB97M-V": 2.107, "Hartree–Fock": 2.141, "MP2": 2.095, "CCSD(T)": 2.098, "ZBL": 2.104, "Kr–C": 1.958, "Molière": 2.002}, "formulas'_errors_in_%_of_r²SCAN's_distance": {"ZBL": 0.1, "Kr–C": -6.8, "Molière": -4.7}, "of_the_methods_but_Hartree–Fock": {"spread_in_%_of_r²SCAN's_distance": 2.4, "against_ZBL": "they disagree on the sign"}}, {"energy_eV": 10, "distance_Å": {"r²SCAN": 1.726, "LDA": 1.7, "PBE0": 1.723, "ωB97M-V": 1.726, "Hartree–Fock": 1.748, "MP2": 1.722, "CCSD(T)": 1.723, "ZBL": 1.674, "Kr–C": 1.609, "Molière": 1.672}, "formulas'_errors_in_%_of_r²SCAN's_distance": {"ZBL": -3.0, "Kr–C": -6.8, "Molière": -3.1}, "of_the_methods_but_Hartree–Fock": {"spread_in_%_of_r²SCAN's_distance": 1.6, "against_ZBL": "all stop the atoms farther apart"}}, {"energy_eV": 30, "distance_Å": {"r²SCAN": 1.367, "LDA": 1.353, "PBE0": 1.366, "ωB97M-V": 1.368, "Hartree–Fock": 1.38, "MP2": 1.367, "CCSD(T)": 1.367, "ZBL": 1.332, "Kr–C": 1.305, "Molière": 1.38}, "formulas'_errors_in_%_of_r²SCAN's_distance": {"ZBL": -2.6, "Kr–C": -4.6, "Molière": 0.9}, "of_the_methods_but_Hartree–Fock": {"spread_in_%_of_r²SCAN's_distance": 1.1, "against_ZBL": "all stop the atoms farther apart"}}, {"energy_eV": 100, "distance_Å": {"r²SCAN": 1.019, "LDA": 1.013, "PBE0": 1.018, "ωB97M-V": 1.019, "Hartree–Fock": 1.024, "MP2": 1.019, "CCSD(T)": 1.019, "ZBL": 1.006, "Kr–C": 0.994, "Molière": 1.073}, "formulas'_errors_in_%_of_r²SCAN's_distance": {"ZBL": -1.3, "Kr–C": -2.4, "Molière": 5.3}, "of_the_methods_but_Hartree–Fock": {"spread_in_%_of_r²SCAN's_distance": 0.6, "against_ZBL": "all stop the atoms farther apart"}}, {"energy_eV": 300, "distance_Å": {"r²SCAN": 0.772, "LDA": 0.769, "PBE0": 0.772, "ωB97M-V": 0.773, "Hartree–Fock": 0.776, "MP2": 0.773, "CCSD(T)": 0.773, "ZBL": 0.749, "Kr–C": 0.743, "Molière": 0.81}, "formulas'_errors_in_%_of_r²SCAN's_distance": {"ZBL": -3.0, "Kr–C": -3.8, "Molière": 4.8}, "of_the_methods_but_Hartree–Fock": {"spread_in_%_of_r²SCAN's_distance": 0.5, "against_ZBL": "all stop the atoms farther apart"}}, {"energy_eV": 1000, "distance_Å": {"r²SCAN": 0.524, "LDA": 0.523, "PBE0": 0.524, "ωB97M-V": 0.524, "Hartree–Fock": 0.526, "MP2": 0.525, "CCSD(T)": 0.525, "ZBL": 0.515, "Kr–C": 0.513, "Molière": 0.549}, "formulas'_errors_in_%_of_r²SCAN's_distance": {"ZBL": -1.7, "Kr–C": -2.2, "Molière": 4.9}, "of_the_methods_but_Hartree–Fock": {"spread_in_%_of_r²SCAN's_distance": 0.4, "against_ZBL": "all stop the atoms farther apart"}}, {"energy_eV": 3000, "distance_Å": {"r²SCAN": 0.3498, "LDA": 0.3492, "PBE0": 0.3498, "ωB97M-V": 0.3499, "Hartree–Fock": 0.3504, "MP2": 0.35, "CCSD(T)": 0.3501, "ZBL": 0.3457, "Kr–C": 0.3439, "Molière": 0.3532}, "formulas'_errors_in_%_of_r²SCAN's_distance": {"ZBL": -1.2, "Kr–C": -1.7, "Molière": 1.0}, "of_the_methods_but_Hartree–Fock": {"spread_in_%_of_r²SCAN's_distance": 0.3, "against_ZBL": "all stop the atoms farther apart"}}]}, "momentum_transfer_cross_section": {"about": "The classical scattering integral of 1 − cos θ over the impact area, at that energy in the centre-of-mass frame, by our own quadrature. A calculated curve counts only where it's positive, so the pair's attraction is left out. The nuclear stopping is the energy that the moving atom loses to one at rest, integrated over the impact area, and so is that area times half its loss in a head-on collision. It's for the elements' mean masses, and leaves out electronic stopping.", "values": [{"energy_eV": 100, "area_Å²": {"r²SCAN": 3.91, "LDA": 3.86, "PBE0": 3.91, "ωB97M-V": 3.92, "Hartree–Fock": 3.96, "MP2": 3.91, "CCSD(T)": 3.91, "ZBL": 3.78, "Kr–C": 3.69, "Molière": 4.24}, "formulas'_errors_in_%_of_r²SCAN's_area": {"ZBL": -3.3, "Kr–C": -5.6, "Molière": 8.4}, "nuclear_stopping": {"Na on Xe": {"energy_in_the_laboratory_eV": 118, "eV_Å²": {"r²SCAN": 117.0, "ZBL": 113.0}}, "Xe on Na": {"energy_in_the_laboratory_eV": 671, "eV_Å²": {"r²SCAN": 665.0, "ZBL": 644.0}}}}, {"energy_eV": 300, "area_Å²": {"r²SCAN": 2.27, "LDA": 2.25, "PBE0": 2.26, "ωB97M-V": 2.27, "Hartree–Fock": 2.29, "MP2": 2.27, "CCSD(T)": 2.27, "ZBL": 2.17, "Kr–C": 2.13, "Molière": 2.52}, "formulas'_errors_in_%_of_r²SCAN's_area": {"ZBL": -4.2, "Kr–C": -5.8, "Molière": 11.4}, "nuclear_stopping": {"Na on Xe": {"energy_in_the_laboratory_eV": 353, "eV_Å²": {"r²SCAN": 203.0, "ZBL": 194.0}}, "Xe on Na": {"energy_in_the_laboratory_eV": 2013, "eV_Å²": {"r²SCAN": 1160.0, "ZBL": 1110.0}}}}, {"energy_eV": 1000, "area_Å²": {"r²SCAN": 1.13, "LDA": 1.12, "PBE0": 1.13, "ωB97M-V": 1.13, "Hartree–Fock": 1.14, "MP2": 1.13, "CCSD(T)": 1.13, "ZBL": 1.07, "Kr–C": 1.06, "Molière": 1.25}, "formulas'_errors_in_%_of_r²SCAN's_area": {"ZBL": -5.1, "Kr–C": -6.1, "Molière": 10.3}, "nuclear_stopping": {"Na on Xe": {"energy_in_the_laboratory_eV": 1175, "eV_Å²": {"r²SCAN": 337.0, "ZBL": 320.0}}, "Xe on Na": {"energy_in_the_laboratory_eV": 6711, "eV_Å²": {"r²SCAN": 1920.0, "ZBL": 1830.0}}}}, {"energy_eV": 3000, "area_Å²": {"r²SCAN": 0.526, "LDA": 0.523, "PBE0": 0.525, "ωB97M-V": 0.526, "Hartree–Fock": 0.528, "MP2": 0.526, "CCSD(T)": 0.526, "ZBL": 0.509, "Kr–C": 0.505, "Molière": 0.558}, "formulas'_errors_in_%_of_r²SCAN's_area": {"ZBL": -3.1, "Kr–C": -3.9, "Molière": 6.2}, "nuclear_stopping": {"Na on Xe": {"energy_in_the_laboratory_eV": 3525, "eV_Å²": {"r²SCAN": 470.0, "ZBL": 455.0}}, "Xe on Na": {"energy_in_the_laboratory_eV": 20133, "eV_Å²": {"r²SCAN": 2680.0, "ZBL": 2600.0}}}}]}, "electronic_states": {"about": "In r²SCAN. The screening is the energy as a share of the bare nuclei's repulsion. The spin is the excess of electrons with one spin over those with the other, or 2S. Where S² is well over S(S + 1), the determinant mixes several spin states, and its spin needn't be the true ground state's. Other methods' spins are given where their lowest configuration's differs. A dipole is positive if the second atom's end is. The next configuration's energy is over the lowest's, and is given only where one that was run lies within 1 eV. It has to differ in its numbers of σ, π, δ or φ electrons, or of doubly filled orbitals.", "values": [{"distance_Å": 0.2, "screening": 0.245, "electrons": "25 σ, 28 π, 12 δ", "spin": 1, "S²": 0.75, "highest_filled_level_eV": -2.93, "dipole_D": 3.38, "starts_tried": 7}, {"distance_Å": 0.25, "screening": 0.189, "electrons": "25 σ, 28 π, 12 δ", "spin": 1, "S²": 0.75, "highest_filled_level_eV": -3.72, "dipole_D": 1.71, "starts_tried": 13}, {"distance_Å": 0.3, "screening": 0.151, "electrons": "26 σ, 28 π, 11 δ", "spin": 1, "S²": 0.75, "highest_filled_level_eV": -4.11, "dipole_D": 1.35, "starts_tried": 15}, {"distance_Å": 0.35, "screening": 0.123, "electrons": "26 σ, 28 π, 11 δ", "spin": 1, "S²": 0.75, "highest_filled_level_eV": -0.86, "dipole_D": 0.19, "spin_in_other_methods": {"Hartree–Fock": 3}, "starts_tried": 22}, {"distance_Å": 0.4, "screening": 0.0995, "electrons": "26 σ, 29 π, 10 δ", "spin": 3, "S²": 3.76, "highest_filled_level_eV": -1.81, "dipole_D": -1.7, "next_configuration_eV": 0.33, "starts_tried": 25}, {"distance_Å": 0.45, "screening": 0.081, "electrons": "26 σ, 29 π, 10 δ", "spin": 3, "S²": 3.76, "highest_filled_level_eV": -1.98, "dipole_D": -1.22, "next_configuration_eV": 0.77, "starts_tried": 24}, {"distance_Å": 0.5, "screening": 0.0668, "electrons": "27 σ, 29 π, 9 δ", "spin": 3, "S²": 3.77, "highest_filled_level_eV": -2.84, "dipole_D": -0.31, "next_configuration_eV": 0.75, "starts_tried": 24}, {"distance_Å": 0.6, "screening": 0.0474, "electrons": "28 σ, 29 π, 8 δ", "spin": 1, "S²": 0.99, "highest_filled_level_eV": -2.95, "dipole_D": 1.35, "next_configuration_eV": 0.12, "starts_tried": 21}, {"distance_Å": 0.7, "screening": 0.0346, "electrons": "29 σ, 28 π, 8 δ", "spin": 1, "S²": 0.75, "highest_filled_level_eV": -2.41, "dipole_D": 3.91, "next_configuration_eV": 0.97, "starts_tried": 11}, {"distance_Å": 0.8, "screening": 0.0247, "electrons": "29 σ, 28 π, 8 δ", "spin": 1, "S²": 0.75, "highest_filled_level_eV": -2.31, "dipole_D": 3.91, "next_configuration_eV": 0.96, "starts_tried": 8}, {"distance_Å": 0.9, "screening": 0.0175, "electrons": "29 σ, 28 π, 8 δ", "spin": 1, "S²": 0.75, "highest_filled_level_eV": -2.44, "dipole_D": 3.7, "starts_tried": 8}, {"distance_Å": 1.0, "screening": 0.0126, "electrons": "29 σ, 28 π, 8 δ", "spin": 1, "S²": 0.75, "highest_filled_level_eV": -2.48, "dipole_D": 3.53, "starts_tried": 8}, {"distance_Å": 1.1, "screening": 0.00937, "electrons": "29 σ, 28 π, 8 δ", "spin": 1, "S²": 0.75, "highest_filled_level_eV": -2.5, "dipole_D": 3.36, "starts_tried": 8}, {"distance_Å": 1.2, "screening": 0.00717, "electrons": "29 σ, 28 π, 8 δ", "spin": 1, "S²": 0.75, "highest_filled_level_eV": -2.53, "dipole_D": 3.19, "starts_tried": 8}, {"distance_Å": 1.3, "screening": 0.00561, "electrons": "29 σ, 28 π, 8 δ", "spin": 1, "S²": 0.75, "highest_filled_level_eV": -2.57, "dipole_D": 3.02, "starts_tried": 8}, {"distance_Å": 1.4, "screening": 0.00444, "electrons": "29 σ, 28 π, 8 δ", "spin": 1, "S²": 0.75, "highest_filled_level_eV": -2.61, "dipole_D": 2.91, "starts_tried": 8}, {"distance_Å": 1.5, "screening": 0.00352, "electrons": "29 σ, 28 π, 8 δ", "spin": 1, "S²": 0.75, "highest_filled_level_eV": -2.63, "dipole_D": 2.89, "starts_tried": 8}, {"distance_Å": 1.6, "screening": 0.00277, "electrons": "29 σ, 28 π, 8 δ", "spin": 1, "S²": 0.75, "highest_filled_level_eV": -2.63, "dipole_D": 2.95, "starts_tried": 8}, {"distance_Å": 1.8, "screening": 0.00167, "electrons": "29 σ, 28 π, 8 δ", "spin": 1, "S²": 0.75, "highest_filled_level_eV": -2.59, "dipole_D": 3.22, "starts_tried": 6}, {"distance_Å": 2.0, "screening": 0.000975, "electrons": "29 σ, 28 π, 8 δ", "spin": 1, "S²": 0.75, "highest_filled_level_eV": -2.55, "dipole_D": 3.45, "starts_tried": 6}, {"distance_Å": 2.2, "screening": 0.000562, "electrons": "29 σ, 28 π, 8 δ", "spin": 1, "S²": 0.75, "highest_filled_level_eV": -2.55, "dipole_D": 3.55, "starts_tried": 6}, {"distance_Å": 2.4, "screening": 0.000324, "electrons": "29 σ, 28 π, 8 δ", "spin": 1, "S²": 0.75, "highest_filled_level_eV": -2.57, "dipole_D": 3.49, "starts_tried": 6}, {"distance_Å": 2.6, "screening": 0.000191, "electrons": "29 σ, 28 π, 8 δ", "spin": 1, "S²": 0.75, "highest_filled_level_eV": -2.61, "dipole_D": 3.28, "starts_tried": 6}, {"distance_Å": 2.8, "screening": 0.000115, "electrons": "29 σ, 28 π, 8 δ", "spin": 1, "S²": 0.75, "highest_filled_level_eV": -2.67, "dipole_D": 2.94, "starts_tried": 6}, {"distance_Å": 3.0, "screening": 7.2e-05, "electrons": "29 σ, 28 π, 8 δ", "spin": 1, "S²": 0.75, "highest_filled_level_eV": -2.74, "dipole_D": 2.54, "starts_tried": 6}, {"distance_Å": 3.25, "screening": 4.16e-05, "electrons": "29 σ, 28 π, 8 δ", "spin": 1, "S²": 0.75, "highest_filled_level_eV": -2.83, "dipole_D": 2.01, "starts_tried": 6}, {"distance_Å": 3.5, "screening": 2.39e-05, "electrons": "29 σ, 28 π, 8 δ", "spin": 1, "S²": 0.75, "highest_filled_level_eV": -2.91, "dipole_D": 1.49, "starts_tried": 6}, {"distance_Å": 3.75, "screening": 1.23e-05, "electrons": "29 σ, 28 π, 8 δ", "spin": 1, "S²": 0.75, "highest_filled_level_eV": -2.97, "dipole_D": 1.04, "starts_tried": 6}]}, "convergence_with_the_basis": [{"distance_Å": 0.35, "r²SCAN_eV": {"double_zeta": 3036.0, "triple_zeta": 2996.3, "quadruple_zeta": 2988.6}, "triple_over_quadruple_in_%": 0.3}, {"distance_Å": 0.8, "r²SCAN_eV": {"double_zeta": 266.2, "triple_zeta": 263.7, "quadruple_zeta": 263.4}, "triple_over_quadruple_in_%": 0.1}, {"distance_Å": 1.4, "r²SCAN_eV": {"double_zeta": 27.42, "triple_zeta": 27.15, "quadruple_zeta": 27.09}, "triple_over_quadruple_in_%": 0.2}, {"distance_Å": 2.2, "r²SCAN_eV": {"double_zeta": 2.194, "triple_zeta": 2.184, "quadruple_zeta": 2.178}, "triple_over_quadruple_in_%": 0.3}], "against_VASP": {"about": "How close VASP's PAW files can come. These are other runs than those above: r²SCAN without spin and with Fermi smearing of 0.3 eV, for the pair and its atoms, so that both codes treat spin and occupations alike. The values are free energies. VASP had its PBE-made files, a cubic box of 11 Å and the stated cutoff. Its error is against PySCF with all electrons, and includes those of its frozen cores, its overlapping spheres, its cutoff and its box, and that of PySCF's basis. The box's reached 3.5% in tests with Cs, at 3 eV. VASP's error is given as a percentage only where the all-electron repulsion is over 3 eV. A null is a run that didn't converge or finish, as VASP's may not where its spheres overlap far.", "values": [{"distance_Å": 0.8, "all_electrons_eV": 263.6, "VASP_eV": {"Na and Xe at 400 eV": 100.2, "Na_pv and Xe at 400 eV": 339.9, "Na_sv_GW and Xe_sv_GW at 900 eV": 352.9}, "error_in_%": {"Na and Xe at 400 eV": -62.0, "Na_pv and Xe at 400 eV": 28.9, "Na_sv_GW and Xe_sv_GW at 900 eV": 33.9}}, {"distance_Å": 0.9, "all_electrons_eV": 166.0, "VASP_eV": {"Na and Xe at 400 eV": 80.51, "Na_pv and Xe at 400 eV": 232.0, "Na_sv_GW and Xe_sv_GW at 900 eV": 209.6}, "error_in_%": {"Na and Xe at 400 eV": -51.5, "Na_pv and Xe at 400 eV": 39.7, "Na_sv_GW and Xe_sv_GW at 900 eV": 26.2}}, {"distance_Å": 1.0, "all_electrons_eV": 107.9, "VASP_eV": {"Na and Xe at 400 eV": 65.29, "Na_pv and Xe at 400 eV": 156.0, "Na_sv_GW and Xe_sv_GW at 900 eV": 129.4}, "error_in_%": {"Na and Xe at 400 eV": -39.5, "Na_pv and Xe at 400 eV": 44.7, "Na_sv_GW and Xe_sv_GW at 900 eV": 20.0}}, {"distance_Å": 1.1, "all_electrons_eV": 72.85, "VASP_eV": {"Na and Xe at 400 eV": 53.2, "Na_pv and Xe at 400 eV": 104.2, "Na_sv_GW and Xe_sv_GW at 900 eV": 83.4}, "error_in_%": {"Na and Xe at 400 eV": -27.0, "Na_pv and Xe at 400 eV": 43.1, "Na_sv_GW and Xe_sv_GW at 900 eV": 14.5}}, {"distance_Å": 1.2, "all_electrons_eV": 51.1, "VASP_eV": {"Na and Xe at 400 eV": 43.13, "Na_pv and Xe at 400 eV": 69.8, "Na_sv_GW and Xe_sv_GW at 900 eV": 56.26}, "error_in_%": {"Na and Xe at 400 eV": -15.6, "Na_pv and Xe at 400 eV": 36.6, "Na_sv_GW and Xe_sv_GW at 900 eV": 10.1}}, {"distance_Å": 1.3, "all_electrons_eV": 36.91, "VASP_eV": {"Na and Xe at 400 eV": 34.42, "Na_pv and Xe at 400 eV": 47.1, "Na_sv_GW and Xe_sv_GW at 900 eV": 39.44}, "error_in_%": {"Na and Xe at 400 eV": -6.8, "Na_pv and Xe at 400 eV": 27.6, "Na_sv_GW and Xe_sv_GW at 900 eV": 6.8}}, {"distance_Å": 1.4, "all_electrons_eV": 27.13, "VASP_eV": {"Na and Xe at 400 eV": 26.78, "Na_pv and Xe at 400 eV": 32.14, "Na_sv_GW and Xe_sv_GW at 900 eV": 28.29}, "error_in_%": {"Na and Xe at 400 eV": -1.3, "Na_pv and Xe at 400 eV": 18.5, "Na_sv_GW and Xe_sv_GW at 900 eV": 4.3}}, {"distance_Å": 1.5, "all_electrons_eV": 20.04, "VASP_eV": {"Na and Xe at 400 eV": 20.3, "Na_pv and Xe at 400 eV": 22.25, "Na_sv_GW and Xe_sv_GW at 900 eV": 20.56}, "error_in_%": {"Na and Xe at 400 eV": 1.3, "Na_pv and Xe at 400 eV": 11.0, "Na_sv_GW and Xe_sv_GW at 900 eV": 2.6}}, {"distance_Å": 1.6, "all_electrons_eV": 14.77, "VASP_eV": {"Na and Xe at 400 eV": 15.07, "Na_pv and Xe at 400 eV": 15.66, "Na_sv_GW and Xe_sv_GW at 900 eV": 15.04}, "error_in_%": {"Na and Xe at 400 eV": 2.0, "Na_pv and Xe at 400 eV": 6.0, "Na_sv_GW and Xe_sv_GW at 900 eV": 1.8}}, {"distance_Å": 1.8, "all_electrons_eV": 7.888, "VASP_eV": {"Na and Xe at 400 eV": 7.969, "Na_pv and Xe at 400 eV": 8.026, "Na_sv_GW and Xe_sv_GW at 900 eV": 8.038}, "error_in_%": {"Na and Xe at 400 eV": 1.0, "Na_pv and Xe at 400 eV": 1.8, "Na_sv_GW and Xe_sv_GW at 900 eV": 1.9}}, {"distance_Å": 2.0, "all_electrons_eV": 4.128, "VASP_eV": {"Na and Xe at 400 eV": 4.082, "Na_pv and Xe at 400 eV": 4.145, "Na_sv_GW and Xe_sv_GW at 900 eV": 4.214}, "error_in_%": {"Na and Xe at 400 eV": -1.1, "Na_pv and Xe at 400 eV": 0.4, "Na_sv_GW and Xe_sv_GW at 900 eV": 2.1}}]}, "notes_on_the_results": {"doubts": ["At 0.35 Å the outermost electron's level is bound by under 1 eV, if at all, so the basis may hold it too tightly."]}, "run_times": ["a free atom's levels in PySCF, in r²SCAN and then Hartree–Fock, to choose its frozen core, 2 runs (1 atoms): 3 to 4 s each on 16 vCPUs (AMD EPYC).", "all-electron runs of a free atom in PySCF: a search of its configurations in r²SCAN, and then LDA, PBE0, ωB97M-V, Hartree–Fock, MP2 and CCSD(T), 2 runs (1 atoms): 14 to 53 s each on 16 vCPUs (AMD EPYC).", "all-electron runs of the pair at each distance in PySCF: a search of its configurations in r²SCAN, and then LDA, PBE0, ωB97M-V, Hartree–Fock, MP2 and CCSD(T) (2 atoms): 3,907 s on 32 vCPUs (AMD EPYC).", "a search of the pair's configurations, in all-electron Hartree–Fock in PySCF (2 atoms): 282 s on 16 vCPUs (AMD EPYC).", "all-electron r²SCAN single points without spin in PySCF, of the pair and its atoms (2 atoms): 67 s on 16 vCPUs (Intel Xeon)."]}